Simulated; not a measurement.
{"formula": "CsRbAgP", "space_group": "P2_1/m", "property": "effective masses", "method": {"name": "r²SCAN+rVV10 without spin–orbit coupling or phonons, as the bare bands' conductivity masses, averaged over each edge's carriers at 300 K", "program": "The DFT code and BoltzTraP2 26.3.1", "known_error": "In our tests against HSE06 with spin–orbit coupling, r²SCAN's mean masses were 8% off for the electrons of 12 semiconductors and 13% off for the holes of nine, which were mostly too light."}, "notes": ["A carrier's mass is the harmonic mean over directions.", "The distance to the next band is the least at one k-point, among the states within 0.1 eV of the edge.", "A density-of-states mass gives the effective density of states at 300 K, and can lie under the conductivity mass where a band isn't parabolic.", "Coordinates of k are in the reciprocal axes of the conventional cell.", "The remaining notes are on the crystal's structure and ground state.", "The gap in r²SCAN+rVV10 is typically 20 to 30% too narrow, by our tests."], "caution": "Some of these results are doubtful; see the notes after them.", "structure": {"cell": {"a": 6.428, "b": 6.127, "c": 6.807, "beta": 106.77}, "sites": [["Cs", "2e", 0.4546, 0.25, 0.8158], ["Rb", "2e", 0.8047, 0.25, 0.4867], ["Ag", "2a", 0, 0, 0], ["P", "2e", 0.2232, 0.25, 0.2542]], "relaxed_in": "r²SCAN+rVV10", "starting_structure": "a calculated one from the Open Quantum Materials Database"}, "values": {"electron_mass_mₑ": 0.39, "electron_masses_by_direction_mₑ": {"along b": 0.26, "at 5° from the normal to the bc plane": 0.47, "at 5° from c": 0.58}, "electron_density_of_states_mass_mₑ": 0.48, "effective_density_of_conduction_states_at_300_K_per_cm3": 8.4e+18, "conduction_bottom_at": "zone-boundary point k = (0, 0, 0.5)", "distance_to_the_next_conduction_band_eV": 0.52, "hole_mass_mₑ": 2.3, "hole_masses_by_direction_mₑ": {"at 12° from a": 1.4, "along b": 2.7, "at 12° from the normal to the ab plane": 4.0}, "hole_density_of_states_mass_mₑ": 2.0, "effective_density_of_valence_states_at_300_K_per_cm3": 7.3e+19, "valence_top_at": "Γ", "distance_to_the_next_valence_band_eV": 0.38}, "ground_state": {"method": "r²SCAN+rVV10", "program": "dft", "energy_above_hull_meV_per_atom": 2, "magnetic_order": "none"}, "notes_on_the_results": {"notes": ["HSE06 puts the conduction bottom at Γ, so the electrons' masses may differ from these."]}, "run_times": {"this_property": ["r²SCAN+rVV10 single point with band energies, 6 runs (8 atoms, 36 k-points): from 5 s (bands at 66 k-points) to 13 s (bands at 320 k-points) on 16 vCPUs, summing to 57 s.", "BoltzTraP2, band interpolation and Boltzmann transport (8 atoms, 3 bands, 720 irreducible k-points): 22 s on 4 vCPUs (Intel Xeon).", "Together these used 17 vCPU-minutes."]}}